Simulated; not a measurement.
{"formula": "KNaSnF6", "space_group": "P312", "property": "electric field gradients and quadrupole couplings", "method": {"name": "r²SCAN", "program": "dft", "known_error": "In our tests on 74 crystals, 83 quadrupole couplings of various elements lay typically 10% from the measured ones, and within 25% four times in five, though small ones can be far off."}, "notes": ["The gradients are for atoms at rest. Vzz is the tensor's principal value of largest size. A coupling is the size of eQVzz/h, for the isotope's tabulated quadrupole moment Q (Stone, IAEA, INDC(NDS)-0833, 2021).", "Spin–orbit coupling is left out, which can move the gradients at and beside Sn. In our tests it moved some heavy elements' by next to nothing, and Bi's in Bi₂Se₃ by over half.", "The remaining notes are on the crystal's structure and ground state.", "The gap of a halide in r²SCAN is typically 25 to 35% too narrow, by our tests."], "structure": {"cell": {"a": 5.753, "c": 5.416}, "sites": [["K", "1a", 0, 0, 0], ["Na", "1d", "1/3", "2/3", 0.5], ["Sn", "1f", "2/3", "1/3", 0.5], ["F", "6l", 0.39, 0.041, 0.7041]], "relaxed_in": "r²SCAN", "starting_structure": "a calculated one from the Alexandria database"}, "values": {"sites": {"K": {"Vzz_1e21_V_per_m2": -0.34, "asymmetry": 0.0, "isotope": "39K", "quadrupole_coupling_size_MHz": 0.489, "highest_NQR_line_MHz": 0.245}, "Na": {"Vzz_1e21_V_per_m2": 0.58, "asymmetry": 0.0, "Vzz_axis": "along c", "isotope": "23Na", "quadrupole_coupling_size_MHz": 1.46, "highest_NQR_line_MHz": 0.732}, "Sn": {"Vzz_1e21_V_per_m2": 2.33, "asymmetry": 0.0}, "F": {"Vzz_1e21_V_per_m2": 10.7, "asymmetry": 0.1}}}, "ground_state": {"method": "r²SCAN", "program": "dft", "energy_above_hull_meV_per_atom": 17, "magnetic_order": "none"}, "notes_on_the_results": {"notes": ["The remaining notes are on the crystal's structure and ground state.", "The crystal lies 17 meV per atom above another structure of this formula, a measured one (COD 1534502) in space group Pna2_1."]}, "run_times": {"this_property": ["r²SCAN single point with electric field gradients (9 atoms, 7×7×7 k-mesh): 20 s on 4 vCPUs (Intel Xeon)."]}}